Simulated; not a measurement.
{"formula": "Au2Zn2Ga", "space_group": "Pmmn", "property": "Mössbauer parameters", "of": {"nucleus": "197Au"}, "method": {"name": "r²SCAN", "program": "dft", "known_error": "Those of linear gold(I) were 11 to 38% too small, and those of square-planar gold(III) up to 1.9 mm/s off, most of all where the measured one is near zero."}, "notes": ["Spin–orbit coupling is left out, which can move the gradients at and beside Au. In our tests it moved some heavy elements' by next to nothing, and Bi's in Bi₂Se₃ by over half.", "Where the asymmetry is near 1, the signs and Vzz's axis say little.", "The line was fitted to shifts from −1.47 to +2.45 mm/s, so one outside that range may be further off."], "caution": "Some of these results are doubtful; see the notes after them.", "structure": {"origin_choice": 2, "cell": {"a": 4.342, "b": 4.406, "c": 9.161}, "sites": [["Au", "2a", 0.25, 0.25, 0.0268], ["Au", "2a", 0.25, 0.25, 0.657], ["Zn", "2b", 0.25, 0.75, 0.1853], ["Zn", "2b", 0.25, 0.75, 0.4998], ["Ga", "2b", 0.25, 0.75, 0.8097]], "relaxed_in": "r²SCAN", "starting_structure": "a calculated one from the Alexandria database"}, "values": {"sites": {"Au1": {"isomer_shift_mm_per_s": null, "quadrupole_splitting_mm_per_s": 0.34, "Vzz_1e21_V_per_m2": 2.91, "asymmetry": 0.84, "Vzz_axis": "along c"}, "Au2": {"isomer_shift_mm_per_s": null, "quadrupole_splitting_mm_per_s": 0.85, "Vzz_1e21_V_per_m2": 7.69, "asymmetry": 0.47, "Vzz_axis": "along c"}}}, "ground_state": {"method": "r²SCAN", "program": "dft", "energy_above_hull_meV_per_atom": 40, "magnetic_order": "none"}, "notes_on_the_results": {"notes": ["The parameters are for atoms at rest. Velocities are for the γ ray of 77.3 keV. The splitting has the sign of eQVzz, for the ground level's tabulated quadrupole moment Q of +547 mb (Stone, IAEA, INDC(NDS)-0833, 2021). A site's number counts its element's sites in the structure's order.", "At Au1 the isomer shift comes out as +3.11 mm/s.", "At Au1, a coarser mesh of k-points changes the quadrupole splitting by 0.02 mm/s.", "At Au2 the isomer shift comes out as +4.80 mm/s.", "At Au2, a coarser mesh of k-points changes the quadrupole splitting by 0.04 mm/s.", "By Löwdin's projections in the DFT code, Au1's d orbitals hold 9.69 electrons, and dxy + dx²−y² − (dxz + dyz)/2 − dz² is 0.00, with z along the axis of Vzz; Au2's d orbitals hold 9.70 electrons, and dxy + dx²−y² − (dxz + dyz)/2 − dz² is −0.02, with z along the axis of Vzz. These counts move charge from anions to cations, so they compare only between sites with like neighbours, and to about 0.03 electron. A positive imbalance makes Vzz more positive, but uneven p orbitals, which aren't counted, often outweigh it.", "The isomer shift is against a source in Pt, from the density at the nucleus by a straight line that is fitted to the measured shifts of 12 sites. It misses those by nearly a fifth of their range, so the shift isn't given as a value."]}, "run_times": {"this_property": ["r²SCAN single point with electric field gradients (10 atoms, 2,310 k-points): 92 s on 4 vCPUs (Intel Xeon).", "r²SCAN single point with electric field gradients on a coarser k-mesh as a check (10 atoms, 1,100 k-points): 55 s on 4 vCPUs (Intel Xeon).", "r²SCAN single point (10 atoms, 512 k-points): 43 s on 4 vCPUs (AMD EPYC).", "Together these used 13 vCPU-minutes."]}}